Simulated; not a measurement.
{"formula": "Li6CoCl8", "space_group": "Fm-3m", "property": "lattice thermal conductivity", "of": {"temperature_K": 600}, "method": {"name": "the phonons' Boltzmann equation with three-phonon, four-phonon and isotope scattering but none by spins, and wave-like tunnelling between branches, on forces from r²SCAN+U", "program": "The DFT code, phono3py 4.13 and FourPhonon 1.3, with our own scripts for the force constants", "known_error": "In our tests near 300 K, some in PBEsol, crystals that were too anharmonic for this method or had imaginary modes came out at 0.3 to 4 times the measured value."}, "notes": ["An element's sites are numbered in the order in which the structure lists them.", "Wavevectors q are in the reciprocal axes of the conventional cell.", "The remaining notes are on the crystal's structure and ground state.", "In our tests on five chlorides and bromides, the gap in r²SCAN with a U was up to 1.5 eV too narrow.", "r²SCAN+U can choose the wrong magnetic order, or give one to a crystal that really has none."], "caution": "Some of these results are doubtful; see the notes after them.", "values": {"conductivity_W_per_m_K": null}, "structure": {"cell": {"a": 10.231}, "sites": [["Li", "24d", 0, 0.25, 0.25], ["Co", "4a", 0, 0, 0], ["Cl", "8c", 0.25, 0.25, 0.25], ["Cl", "24e", 0.2402, 0, 0]], "relaxed_in": "r²SCAN+U (U = 2.3 eV on Co)", "starting_structure": "a measured one from the Crystallography Open Database"}, "ground_state": {"method": "r²SCAN+U", "program": "dft", "energy_above_hull_meV_per_atom": 0, "magnetic_order": "antiferromagnetic"}, "notes_on_the_results": {"notes": ["The conductivity isn't settled, since in displacements as large as thermal motion's at 600 K the cubic forces are 34.1% of the harmonic ones, and we trust force constants of the lattice at rest only up to 30%. The fitted force constants give no imaginary phonon.", "Its phonons' widths are on average 39.7% of their frequencies, counting none as over 100%, where we trust this perturbation theory only up to 8%. Without four-phonon scattering, whose calculated rates are unsure once they are so high, the mean width would be 13.7%. The solution itself came to 0.77 W/(m K), as a mean over directions. That and the figures below may be far off, and count as no values. In our tests, crystals that were too anharmonic mostly came out at 0.4 to 0.9 times their measured conductivities, but CuI at 4 times. The force constants were fitted to the forces in 20 randomly displaced supercells, with Born charges found by perturbation theory with PBEsol+U, on the crystal as relaxed in that, with a U of 3.32 eV on Co.", "The forces are those of the antiferromagnetic state that was calculated, at 0 K. Its spins or orbitals then have less symmetry than the crystal, so the fit averages the force constants over their domains, and misses the harmonic forces by 3.6%. Heat that the spins carry is left out, and so is their scattering of phonons. That scattering would lower the lattice's part, above all where the spins are disordered. In our test at 300 K, MnF₂, MnO and MnTe, and NiO and Fe₂O₃ with a U, came out at 0.7 to 1.4 times their measured conductivities, but Cr₂O₃ at 3.4 times.", "The heat capacity is 2.28 MJ/(m³ K). In displacements as large as classical thermal motion's, the cubic forces are 34% of the harmonic ones. The strongest bonds set that figure, which says little of a loosely held atom. Over all the modes, most of which carry little heat, the phonons' widths are on average 39.7% of their frequencies, and would be 13.7% without four-phonon scattering. Four-phonon collisions make 23% of the scattering of those that carry the heat.", "Half of the heat is carried by phonons below 53 cm⁻¹, and nine tenths below 157, in a spectrum that reaches 402. Half is carried by free paths of over 3.3 nm, in modes that hold 0.83% of the heat capacity. Half is carried by phonons that are faster than 2.8 km/s, and half by those that live longer than 1.2 ps. These medians follow whichever modes still carry the heat, so more scattering can raise them.", "By frequency, in steps of 50 cm⁻¹ from zero, the shares of the heat are 47, 32, 9, 5, 1 and 3%, with 2% above 300. By branch, counted from the lowest at each wavevector, the first 6 carry 18, 32, 28, 1, 1 and 1%, and the other 39 together 20%.", "These are the 8 modes with the largest shares of the heat on this mesh of 729 wavevectors, each with its number of equivalent wavevectors, its frequency, speed and lifetime, and their joint share: branch 3 at q = (1/9, 1/9, 1/9), ×8, 32 cm⁻¹, 4.9 km/s, 4.8 ps, 9.7%; branch 2 at q = (2/9, 2/9, 0), ×12, 32 cm⁻¹, 3.0 km/s, 4.5 ps, 3.9%; branch 2 at q = (2/9, 0, 0), ×6, 22 cm⁻¹, 3.0 km/s, 7.4 ps, 3.9%; branch 1 at q = (2/9, 0, 0), ×6, 22 cm⁻¹, 3.0 km/s, 7.4 ps, 3.9%; branch 2 at q = (4/9, 2/9, 0), ×24, 49 cm⁻¹, 2.8 km/s, 3.0 ps, 3.5%; branch 3 at q = (1/3, 1/9, 1/9), ×24, 56 cm⁻¹, 4.2 km/s, 1.1 ps, 3.5%; branch 3 at q = (2/9, 2/9, 0), ×12, 49 cm⁻¹, 4.4 km/s, 1.8 ps, 3.4%; branch 2 at q = (1/3, 1/9, 1/9), ×24, 35 cm⁻¹, 2.8 km/s, 2.2 ps, 2.9%. The modes nearest Γ also stand for the longer waves that the mesh misses, so their shares, and those of the lowest frequencies, depend on the mesh. The four-phonon rates are sampled at random, so the lifetime and share of a mode that is scattered mostly that way can be far off.", "It would be 19% higher without four-phonon scattering, the same with one isotope of each element, and the same by relaxation times, which treat every collision as resisting the flow. Tunnelling between modes gives 52% of it, or 0.40 W/(m K), which is left out of the shares of the heat above. Our own correction for the longest sound waves, which phono3py's mesh samples poorly, gives 6% of the conductivity. In grains of 100 nm, whose walls scatter every phonon, it is 0.74 W/(m K), or 96% as much. That includes 0.40 W/(m K) of tunnelling, which was calculated again with the walls' scattering added to the modes' widths. Of the heat in those grains, tunnelling aside, half is carried below 55 cm⁻¹ and nine tenths below 164, and the lowest three branches carry 76%. Tunnelling isn't calculated again for the mean values without four-phonon scattering and with one isotope of each element, but is held at 0.40 W/(m K).", "By the fitted force constants, the lowest optical mode at Γ is 114 cm⁻¹, with 49% of its kinetic energy on Cl (30% on Cl1 and 19% on Cl2), 39% on Co and 12% on Li; and the lowest mode of the waves that double the cell, at L, is 61 cm⁻¹, moving the atoms mostly across the wavevector, with 69% of its kinetic energy on Cl (57% on Cl2 and 12% on Cl1) and 26% on Co. A mode can be low because its atoms are heavy, so these shares needn't show which atom is held most loosely.", "At 600 K its phonons are strongly damped. Heat then also shifts their frequencies, which is left out, and can change the value by a third or more.", "A separate calculation of its harmonic spectrum, by frozen waves, found no imaginary mode at its own wavevectors.", "The remaining notes are on the crystal's structure and ground state.", "The spins lie 7.2 Å or more apart and hardly couple, so they would be paramagnetic at all but the lowest temperatures."]}, "run_times": {"this_property": ["Drawing of randomly displaced supercells: 1 s on 4 vCPUs (AMD EPYC).", "r²SCAN+U single point, 24 runs (spin-polarised): from 23 s (90 atoms, 2 k-points) to 2.5 min (150 atoms, 6 k-points) on 16 vCPUs (AMD EPYC), summing to 24 min.", "PBEsol+U single point, 2 runs (30 atoms, 24 k-points, spin-polarised): 19 to 20 s each on 4 vCPUs (AMD EPYC).", "PBEsol+U search for the lowest filling of the orbitals (30 atoms, 4 k-points, spin-polarised, light settings): 78 s on 4 vCPUs (AMD EPYC).", "PBEsol+U relaxation, 2 runs (30 atoms, spin-polarised): 17 s (24 k-points, 6 steps) and 22 s (72 k-points, 2 steps) on 16 vCPUs (AMD EPYC).", "PBEsol+U single point with band energies, 2 runs (30 atoms, 72 k-points, spin-polarised): 15 s (bands at 5 k-points) and 29 s (bands at 53 k-points) on 16 vCPUs (AMD EPYC).", "PBEsol+U DFPT permittivity and Born charges with their ground state (30 atoms, 36 k-points, further k-points of its own for the field's response, spin-polarised): 2.3 min on 16 vCPUs (AMD EPYC).", "phono3py and FourPhonon, phonon Boltzmann transport with three-phonon scattering and randomly sampled four-phonon processes, after a fit of force constants to given forces (15 atoms, 729 three-phonon q-points): 4.0 min on 16 vCPUs (AMD EPYC).", "Together these used 8.7 vCPU-hours."]}}